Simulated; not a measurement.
{"formula": "Ba3Ta6Si4O26", "space_group": "P-62m", "property": "effective masses", "method": {"name": "r²SCAN without spin–orbit coupling or phonons, as the bare bands' conductivity masses, averaged over each edge's carriers at 300 K", "program": "The DFT code and BoltzTraP2 26.3.1", "known_error": "We have no test on bands as narrow as its holes', whose masses depend strongly on the functional, and whose real carriers often hop as small polarons, while in our tests the electrons' masses of 12 semiconductors were 8% off HSE06's."}, "notes": ["A carrier's mass is the harmonic mean over directions.", "The distance to the next band is the least at one k-point, among the states within 0.1 eV of the edge.", "Spin–orbit coupling on its heavy atoms can change the masses markedly.", "The remaining notes are on the crystal's structure and ground state.", "In a wide-gap oxide of Ti, V, Nb, Ta, Mo or W, the gap in r²SCAN is typically 0 to 15% below the measured edge of absorption, by our tests."], "values": {"electron_mass_mₑ": 1.2, "electron_masses_by_direction_mₑ": {"in the ab plane": 23, "along c": 0.41}, "electron_density_of_states_mass_mₑ": 3.3, "effective_density_of_conduction_states_at_300_K_per_cm3": 1.5e+20, "conduction_bottom_at": "Γ", "distance_to_the_next_conduction_band_eV": 0.23, "hole_mass_mₑ": 7.7, "hole_masses_by_direction_mₑ": {"in the ab plane": 23, "along c": 3.3}, "hole_density_of_states_mass_mₑ": 14, "effective_density_of_valence_states_at_300_K_per_cm3": 1.3e+21, "valence_top_at": "M", "distance_to_the_next_valence_band_eV": 0.0}, "structure": {"cell": {"a": 9.034, "c": 7.737}, "sites": [["Ba", "3f", 0.3972, 0, 0], ["Ta", "6i", 0.7618, 0, 0.256], ["Si", "4h", "1/3", "2/3", 0.2933], ["O", "2d", "1/3", "2/3", 0.5], ["O", "3f", 0.773, 0, 0], ["O", "3g", 0.7197, 0, 0.5], ["O", "6i", 0.1786, 0, 0.2676], ["O", "12l", 0.1826, 0.6948, 0.2151]], "relaxed_in": "r²SCAN", "starting_structure": "a measured one from the Crystallography Open Database"}, "ground_state": {"method": "r²SCAN", "program": "dft", "energy_above_hull_meV_per_atom": 0, "magnetic_order": "none"}, "notes_on_the_results": {"notes": ["The valence band comes within 0.02 eV of its top at Γ too."]}, "run_times": {"this_property": ["r²SCAN single point with band energies, 5 runs (39 atoms, 3×3×3 k-mesh): from 23 s (bands at 20 k-points) to 2.5 min (bands at 320 k-points) on 16 vCPUs (AMD EPYC), summing to 7.8 min.", "r²SCAN single point with band energies (39 atoms, 3×3×3 k-mesh, bands at 1 k-point): 65 s on 4 vCPUs (Intel Xeon).", "BoltzTraP2, band interpolation and Boltzmann transport (39 atoms, 10 bands, 247 irreducible k-points): 5 s on 4 vCPUs (AMD EPYC).", "Together these used 2.2 vCPU-hours."]}}